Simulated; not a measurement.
{"formula": "Cu3PSe4", "space_group": "I-42m", "property": "point defect", "of": {"defect": "Mg on Cu's site", "site": ["Cu", "2a", 0, 0, 0]}, "method": {"name": "r²SCAN supercell at one k-point, searched from several starting structures in PBEsol, corrected for its size, and set against HSE06's band edges", "program": "VASP 6.6.1, with our DFT code for the band edges and the permittivity, and pydefect 0.10.1 for the correction"}, "notes": ["Only the nearest neighbours are listed, so longer bonds may be left out.", "The remaining notes are on the crystal's structure and ground state.", "r²SCAN puts Cu's and Ag's filled d levels too high, so such a compound's gap is typically 0.6 to 1.1 eV too narrow, and can close."], "caution": "Some of these results are doubtful; see the notes after them.", "values": {"host_band_gap_eV": 0.95, "stable_charges": [1, 0], "further_charges_may_be_stable": true, "transition_levels": [{"charges": "+1/0", "above_valence_band_eV": 0.93, "below_conduction_band_eV": 0.02, "kind": "shallow donor"}], "formation_energy_with_fermi_level_at_valence_band_top_eV": {"+1": 0.47, "0": 1.4}, "formation_energy_with_fermi_level_in_mid_gap_eV": 0.95, "growth_for_these_energies": {"favours_the_defect": "most", "chemical_potentials_from_elements_at_0_K_eV": {"Mg": -2.8, "Cu": -0.17}, "in_equilibrium_with": ["solid CuSe from our own calculations", "solid CuP₂ from the Materials Project", "solid Mg₂P₂Se₆ from the Materials Project"]}}, "structure": {"cell": {"a": 5.497, "c": 10.826}, "sites": [["Cu", "2a", 0, 0, 0], ["Cu", "4d", 0, 0.5, 0.25], ["P", "2b", 0, 0, 0.5], ["Se", "8i", 0.239, 0.239, 0.3767]], "relaxed_in": "r²SCAN", "starting_structure": "a calculated one from the Open Quantum Materials Database"}, "ground_state": {"method": "r²SCAN", "program": "our DFT code", "energy_above_hull_meV_per_atom": 0, "magnetic_order": "none"}, "notes_on_the_results": {"notes": ["Charges from +1 to −1 were calculated, in a supercell of 48 atoms whose images lie 10.2 Å apart. There, at one mean-value k-point, away from Γ, VASP relaxed nine defect structures with PBEsol, and then, with r²SCAN, the best at each charge that the defect held. A relaxation stops, often at its first step in the second functional, once it is predicted to gain under 4 meV more in the first or 8 meV in the second, and that gain is counted. One that runs out of steps may have up to 50 meV left. The size correction (after Kumagai and Oba) uses a static permittivity of 14.1 to 14.2 by axis, from our DFT code's perturbation theory with r²SCAN. That functional gives this crystal a direct gap of only 0.28 eV, so the permittivity is a rough one, from a coarse k-mesh that avoids the points of high symmetry. Of two sites it is on the one that is lowest at a charge of +1, by 0.16 eV in PBEsol. Its other charges were started only there, and on another site its levels may differ.", "Aligned by the mean electrostatic potential, HSE06's valence-band top lies 0.54 eV below r²SCAN's, and its conduction-band bottom 0.13 eV above r²SCAN's, whose gap is 0.27 eV with the supercell's settings. Unless it is said below, a deep level stays put while those edges move, so its depth changes by that edge's shift.", "The level (+1/0) is shallow: no deeper state of its electron was found by a search that began in PBEsol, and a hydrogen-like model with a calculated band mass of 0.38 free-electron masses binds it by roughly 0.025 eV.", "At a charge of +1, it has 4 Se at 2.56 Å, where Cu had 4 Se at 2.43 Å.", "At a charge of −1 the extra electrons spread widely from each of the search's usual starting structures that settled in PBEsol, whose conduction band lies too low. So three distorted starting structures were relaxed again at a k-point where that band lies 0.29 eV higher. None gave a settled structure with those electrons localised in the gap. A DX centre isn't ruled out.", "Another form of this crystal is 4 meV per atom lower, so this one may be unstable to a distortion that this supercell can't hold."], "on_the_method": {"known_error": "Twenty donors' levels were 0.15 eV from measured ones on average, but the seven deeper than 0.1 eV were 0.4 off and the worst 1.4; formation energies were 0.5 eV off for Schottky and Frenkel pairs, nearly all in halides, and a like calculation of neutral oxygen vacancies was 0.8 eV off."}}, "run_times": {"this_property": ["Our DFT code, r²SCAN single point (8 atoms, 75 k-points): 7 s on 4 vCPUs (AMD EPYC).", "Our DFT code, HSE06 single point with band energies (8 atoms, 5×5×5 k-mesh, bands at 3 k-points): 78 s on 16 vCPUs (AMD EPYC).", "Our DFT code, HSE06 single point (8 atoms, 5×5×5 k-mesh): 36 s on 16 vCPUs (AMD EPYC).", "Our DFT code, r²SCAN single point with band energies (8 atoms, 147 k-points, bands at 4 k-points): 11 s on 4 vCPUs (AMD EPYC).", "Our DFT code, r²SCAN DFPT permittivity and Born charges with their ground state (8 atoms, 75 k-points): 13 min on 4 vCPUs (AMD EPYC).", "Our DFT code, r²SCAN DFPT Γ-point phonons with their ground state (8 atoms, 75 k-points): 15 min on 16 vCPUs (AMD EPYC).", "pydefect, finite-size charge corrections, 8 runs: 2 s each on 4 vCPUs (Intel Xeon), summing to 16 s.", "Its runs, timed or not, include those on the perfect crystal, and any on an element, but not those behind its hull of competing phases."]}}